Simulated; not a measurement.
{"formula": "Ta2Ni3S8", "space_group": "Pbam", "property": "point defect", "of": {"defect": "S vacancy", "site": ["S", "4h", 0.0788, 0.3604, 0.5]}, "method": {"name": "HSE06 supercell at one k-point, with the atoms held where r²SCAN left them after a search in PBEsol, and corrected for its size", "program": "VASP 6.6.1, with our DFT code for the band gap and the permittivities, and pydefect 0.10.1 for the correction", "known_error": "Seven anion vacancies' levels were 0.5 eV from measured ones on average."}, "notes": ["VASP then ran HSE06 on four of the defect's structures and on the perfect cell, with the atoms held. Those are the states that were stable in r²SCAN or might become so, and the hybrid hasn't tested any other charge. The valence-band top is the perfect cell's highest level, moved by r²SCAN's step from its k-point to the true top, and the gap of 1.1 eV is HSE06's by our DFT code. These values leave out spin–orbit coupling, which hardly changes the ground state's gap.", "This method has missed carriers that trap themselves on low-spin Co in its oxides, so it may miss one on Ni here, and a level near a band edge may in truth be deeper."], "caution": "Some of these results are doubtful; see the notes after them.", "values": {"host_band_gap_eV": 1.09, "stable_charges": null, "transition_levels": [{"charges": "+1/-1", "above_valence_band_eV": null, "below_conduction_band_eV": null}]}, "structure": {"cell": {"a": 10.36, "b": 14.264, "c": 3.327}, "sites": [["Ni", "2a", 0, 0, 0], ["Ni", "4g", 0.1484, 0.2681, 0], ["Ta", "4h", 0.1888, 0.8742, 0.5], ["S", "4g", 0.015, 0.8455, 0], ["S", "4g", 0.2122, -0.0002, 0], ["S", "4h", 0.0788, 0.3604, 0.5], ["S", "4h", 0.2321, 0.7086, 0.5]], "relaxed_in": "r²SCAN", "starting_structure": "a measured one from the Crystallography Open Database"}, "ground_state": {"method": "r²SCAN", "program": "our DFT code", "energy_above_hull_meV_per_atom": 0, "magnetic_order": "none"}, "notes_on_the_results": {"notes": ["Charges from +2 to −2 were calculated, in a supercell of 78 atoms whose images lie 10.0 Å apart. There, at one mean-value k-point, away from Γ, VASP relaxed twelve defect structures with PBEsol, and then, with r²SCAN, the best at each charge that the defect held. A relaxation stops, often at its first step in the second functional, once it is predicted to gain under 4 meV more in the first or 8 meV in the second, and that gain is counted. One that runs out of steps may have up to 50 meV left. The size correction (after Kumagai and Oba) uses a static permittivity of 12.1 to 17.7 by axis. Of three sites it is on the one that is lowest at a charge of +2, by 0.14 and 1.18 eV in PBEsol. Its other charges were started only there, and on another site its levels may differ. Of the four sites that S has, only three were calculated.", "At a charge of 0 it was run only without spin, between two states that have spin. So a lower state there may have been missed, and the level that skips it isn't settled.", "As the Fermi level rises through the gap, the defect's charge seems to go from +1 to −1. (+1/−1) isn't settled, and came out 0.83 eV above the valence-band top and 0.26 eV below the conduction-band bottom. It takes more than one electron at once, but there the charge 0 lies 0.07 eV higher, so near that a negative U isn't shown.", "Counting from the valence-band top, the study from r²SCAN's energies, in the same gap, has (+2/+1) at 0.20 eV; (+1/0) at 0.64 eV. Not all of that study's levels are settled.", "At a charge of +1, with one unpaired electron and 76% of the atoms' spin on two Ni, its 2 nearest Ni (at first 2.24 Å away) move about 0.15 Å outwards, and its nearest Ta (at first 2.42 Å away) moves about 0.15 Å outwards. At a charge of −1, with one unpaired electron and 59% of the atoms' spin on two Ni, its 2 nearest Ni (at first 2.24 Å away) move about 0.1 Å outwards, and its nearest Ta (at first 2.42 Å away) moves about 0.05 Å outwards.", "At a charge of −1, HSE06 leaves a force of 0.9 eV/Å, net of any in the perfect cell, on an atom, so that state might gain up to some tenths of an eV by relaxing.", "In r²SCAN another spin lay about as low at a charge of 0. The hybrid wasn't run with that spin, so such a charge may be more stable than it seems here.", "The remaining notes are on the crystal's structure and ground state.", "At its size, the gap in r²SCAN is typically 20 to 40% too narrow, by our tests, and can be under half the real one."]}, "run_times": {"this_property": ["Our DFT code, HSE06 single point with band energies (26 atoms, 32 k-points, bands at 6 k-points): 5.5 min on 32 vCPUs (AMD EPYC).", "Our DFT code, HSE06 single point (26 atoms, 32 k-points): 3.2 min on 32 vCPUs (AMD EPYC).", "Our DFT code, r²SCAN single point with band energies (26 atoms, 40 k-points, bands at 4 k-points): 34 s on 4 vCPUs (AMD EPYC).", "Our DFT code, r²SCAN DFPT Γ-point phonons, permittivity and Born charges with their ground state (26 atoms, 60 k-points, 144-point k-mesh for the density and further k-points of its own for the field's response): 17 s on one H100 GPU.", "pydefect, finite-size charge corrections, 16 runs: 2 to 4 s each on 4 vCPUs (AMD EPYC), summing to 47 s.", "Its runs, timed or not, include those on the perfect crystal, and the semilocal search for the defect's structures."]}}